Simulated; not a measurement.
{"formula": "CaVO3", "space_group": "Pnma", "property": "electric field gradients and quadrupole couplings", "method": {"name": "r²SCAN+U (U = 1 eV on V)", "program": "dft", "known_error": "In our tests on 74 crystals, none a known magnet or with a U, 83 quadrupole couplings lay typically 10% from the measured ones, but small ones can be far off, and in four salts with nearly degenerate d orbitals Fe's Mössbauer splittings were mostly 1.6 to 3 times too large."}, "notes": ["The gradients are for atoms at rest. Vzz is the tensor's principal value of largest size. A coupling is the size of eQVzz/h, for the isotope's tabulated quadrupole moment Q (Stone, IAEA, INDC(NDS)-0833, 2021). A site's number counts its element's sites in the structure's order.", "The gradients are those of the magnetic state, whose order, uneven filling of the orbitals or slight distortion can give a site a gradient or an asymmetry that the structure's symmetry forbids. Where it makes a site's atoms differ, the largest is given. An NQR line leaves out the hyperfine field of that order, which would split it.", "The remaining notes are on the crystal's structure and ground state.", "r²SCAN+U can choose the wrong magnetic order, or give one to a crystal that really has none.", "A U can give moments to a compound with one d electron that really has none, as it does the metal SrVO₃, and VO₂, whose ions really pair."], "caution": "Some of these results are doubtful; see the notes after them.", "structure": {"cell": {"a": 5.304, "b": 7.666, "c": 5.296}, "sites": [["Ca", "4c", 0.036, 0.25, 0.4959], ["V", "4a", 0, 0, 0], ["O", "4c", 0.4849, 0.25, 0.5682], ["O", "8d", 0.2188, 0.5347, 0.7016]], "relaxed_in": "r²SCAN+U (U = 1 eV on V)", "starting_structure": "a calculated one from the Materials Project"}, "values": {"sites": {"Ca": {"Vzz_1e21_V_per_m2": -2.12, "asymmetry": 0.25, "isotope": "43Ca", "quadrupole_coupling_size_MHz": 2.09, "highest_NQR_line_MHz": 0.444}, "V": {"Vzz_1e21_V_per_m2": -4.01, "asymmetry": 0.99, "isotope": "51V", "quadrupole_coupling_size_MHz": 5.04, "highest_NQR_line_MHz": 0.966}, "O1": {"Vzz_1e21_V_per_m2": 4.85, "asymmetry": 0.44, "isotope": "17O", "quadrupole_coupling_size_MHz": 3.0, "highest_NQR_line_MHz": 0.87}, "O2": {"Vzz_1e21_V_per_m2": 3.1, "asymmetry": 0.61, "isotope": "17O", "quadrupole_coupling_size_MHz": 1.92, "highest_NQR_line_MHz": 0.542}}}, "ground_state": {"method": "r²SCAN+U", "program": "dft", "energy_above_hull_meV_per_atom": 0, "magnetic_order": "antiferromagnetic"}, "notes_on_the_results": {"notes": ["By Löwdin's projections, V's d orbitals hold 3.19 electrons, and dxy + dx²−y² − (dxz + dyz)/2 − dz² is −0.32, with z along the axis of Vzz. These counts move charge from anions to cations, so they compare only between sites with like neighbours, and to about 0.03 electron. A positive imbalance makes Vzz more positive, but uneven p orbitals, which aren't counted, often outweigh it.", "Where the asymmetry is near 1, Vzz's sign and axis say little.", "The remaining notes are on the crystal's structure and ground state.", "The electrons with a U may settle in several states, and this is the lowest that a search found in this cell."]}, "run_times": {"this_property": ["r²SCAN+U single point with electric field gradients (20 atoms, 200 k-points, spin-polarised): 29 s on 16 vCPUs (Intel Xeon).", "r²SCAN+U single point (20 atoms, 200 k-points, spin-polarised): 52 s on 16 vCPUs (Intel Xeon).", "Together these used 22 vCPU-minutes."]}}